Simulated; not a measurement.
{"title": "A matched pair for the selective deposition of Mo: MoOCl₄, with EtOH as the inhibitor, on W(110) and on SiO₂", "precursor": "MoOCl₄ [tetrachlorooxomolybdenum]", "inhibitor": "EtOH [ethanol]", "co-reactant": "H₂ [hydrogen]", "series": ["Selective deposition: each precursor, after EtOH [ethanol], on two surfaces. The first is bare W(110), and the second is amorphous SiO₂ with 4.1 OH per nm²", "Selective deposition: MoOCl₄ [tetrachlorooxomolybdenum], after each inhibitor, on two surfaces. The first is bare W(110), and the second is amorphous SiO₂ with 4.1 OH per nm²"], "method": "Plane-wave PAW DFT, on periodic slabs. Learned potentials quenched any glass and proposed the poses and paths, and r²SCAN+rVV10 refined the lowest, so it gives the structures, bond lengths and charges. The other functionals' energies are single points on those structures, with hybrids only where the slab has a gap. A lower pose or path may exist, and only a few sorts of first reaction were searched. On a layer those were up to three sorts at what is left of the surface, and one attack on the inhibitor.", "known_errors": "Such calculations failed our test of whether they predict a measured selectivity. A kinetic rule, which we fixed beforehand, turned their energies into a call of growth on one surface, on the other, or with no selectivity. It was right for 22 of 50 published cases (44%), where always saying “no selectivity” is right for 25. Of the 25 selective cases it got 6 and had 3 backwards, and it called 9 of the other 25 selective. Where all the functionals agreed it was right for 19 of 38. On 24 further cases it got 11, as does that same guess. This tests the slabs, the energies and that rule together, and says nothing of any one energy's accuracy. The simpler comparisons of rates that are given here weren't tested themselves, and neither they nor the methods' agreement should be read as a forecast of whether or where a film grows. Each surface is one small, ideal patch, which is taken to stay as it is. A rate is that of the most reactive site that was found, however scarce, so a face with few such sites can seem as reactive as one with many. Steps, grain boundaries, dirt, later reactions, the precursor's decomposition in the gas and the growth of nuclei are left out, so a ratio of first steps' rates isn't a film's selectivity. This method's transition states missed our check against measurements: r²SCAN+rVV10 put 18 of 19, mostly of small molecules on silicon and metals, lower against the gas than experiments do, and was off by 0.38 eV on average (76% of their mean size, or 3.7 decades in a rate at 250 °C), and rev-vdW-DF2 by 0.30 eV (59%). A second check judged r²SCAN+rVV10's mean errors by pass marks that we fixed beforehand. Its measurements are mostly of small molecules, and its desorptions mostly of weakly bound ones, near 200 K. The 55 free-energy barriers to desorption from metals were 22% off, mostly too high, which passes, but is no better than guessing one value for all (rev-vdW-DF2 was 30% off, mostly too low, and misses). Without Au and Ag r²SCAN+rVV10's error is 32%, which would miss. The 31 on bare oxides and graphite were 18% off, which passes (rev-vdW-DF2 was 29% off, and misses). The 20 prefactors of desorption were 1.5 decades off, mostly too high, which only just passes, but is no better than guessing one value for all. The 16 free-energy barriers to a first reaction on metals were 26% off, mostly too low, which misses (rev-vdW-DF2 was 26% off, mostly too low, and misses). The 14 free-energy barriers to a layer's decomposition on metals were 51% off, mostly too high, which misses, and is no better than guessing one value for all (rev-vdW-DF2 was 50% off, and misses). The worst was four times too high, in a perfect layer that left its fragments no free site, and 3 more layers gave no value. The 10 chances that a precursor reacts at a collision were 4.2 decades off, too high in 8, which misses, and is no better than guessing one value for all (rev-vdW-DF2 was 4.0 decades off, too high in 8, and misses). About half of those references are our estimates from the dose that saturates a face, whereas the calculation is for its best site. The 12 chances that H₂ or CH₄ reacts at a collision with a metal were 1.6 decades off, too high in 12, which passes (rev-vdW-DF2 was 1.0 decades off, too high in 10, and passes). The 43 full layers' densities were 27% off, which misses. On metals the outcome was right for 42 of 43 molecules that react on heating, and 18 of 27 that leave whole, which misses. Another 5 of its slowest cases hadn't ended. No rate was checked for a precursor of Mo, Ru or Hf, on a native oxide, or for any precursor on a layer. The SiO₂ slab isn't in its lowest form. The values here count from the slab as it was prepared, unless they say otherwise.", "definitions": "Energies are electronic ones, in eV, with no zero-point term. A binding energy, a top and a reaction energy count from the surface and the molecule apart, and are negative where they lie lower. A reaction's top is its highest saddle, or what stands in for one, and its products may lie higher still. Its barrier is that top above the whole molecule's bound state, as it's given. No barrier was searched between that state and the gas or a path's start, so the desorption barrier is taken as the binding's size. A reaction's values are those of the site where its path was followed, and its product may lie lower at another. A table of the fastest reaction's rates takes each method's own fastest at each temperature. But on a layer each reaction's way in from the gas was followed too, and gives the top where it's the harder step. A layer's loss counts from the intact layer, with any co-reactant apart. It's that of one of the better-held molecules, so a weaker one may go sooner, and the last ones later. A method that has no value for it is given r²SCAN+rVV10's in the fates. Those and the uptakes are a freshly dosed layer's, before any co-reactant. A star marks what is bound to the surface, and ·H a molecule or ligand that has taken up a hydrogen.", "rates": {"about": "Rates are by transition-state theory, from each named method's energies on r²SCAN+rVV10's structures, with a value for each temperature. The spread is the range of the methods' logarithms. rev-vdW-DF2 and optB88-vdW are close kin, so their agreement shows little. Gases are ideal, with their translation, rigid rotation, symmetry number and spin. Calculated vibrations are r²SCAN+rVV10's harmonic ones, of the whole molecule and of the surface's light atoms that it engages. A small imaginary one counts as real, and any under 50 cm⁻¹ is raised to that. Vibrations from the clean face are r²SCAN+rVV10's harmonic ones for the same sort of state without the inhibitor, so they leave out any entropy that crowding takes. Estimated vibrations come from a rule of ours, which turns a gas's rigid motions into soft vibrations and is fitted to calculated ones, so their prefactors are only typical ones. On 919 calculated states, most of them outside that fit, it misses the free energy's thermal part by 12% on average (about 13-fold in a rate at 280 °C), and by far more with bulky ligands, so it's shifted to match a like calculated state where there is one. Every site is taken to cover 0.2 nm², to match the calculated one, to ignore its neighbours and to trap each molecule that strikes it while it's empty. Desorption follows from that by detailed balance. “At once” marks a constant over kT/h, about 10¹³ s⁻¹, where this theory fails and no spread is given. A reaction's rate is how fast an unreacted site is converted for good, if that were its only reaction. A product can fall back until its by-product leaves, or until a further step uses it up, which is assumed to take a second. Only the time that a site spends unreacted is counted, so a rate can exceed that step's. A layer's group that leaves as a molecule counts as lost only once it's in the gas. An H atom that splits off an arriving molecule on a metal is assumed not to return. The rate includes the wait for a molecule, so it can't exceed the collisions, and methods that all reach that limit may still differ on the barrier. Tunnelling, other conformers and a weakly bound molecule's free gliding are left out, so the spread isn't the whole error. These are single steps on an ideal face, and not rates of growth.", "celsius": [250, 400, 550], "pressures_Pa": {"precursor": 10, "inhibitor": 100, "co-reactant": 100}}, "surfaces": {"W(110)": {"is": "bare W(110)", "work_function_eV": {"r²SCAN+rVV10": 4.99}}, "SiO₂": {"is": "amorphous SiO₂ with 4.1 OH per nm²", "note": "This is one patch of 1.5 nm² of one glass, whose sites differ from each other and from other patches'. It has strained small rings, and hollows about 5 Å deep.", "slab's_band_edges_from_the_vacuum_eV": {"r²SCAN+rVV10": {"highest_filled": -8.15, "lowest_empty": -1.93}, "HSE06-D3(BJ)": {"highest_filled": -9.09, "lowest_empty": -1.75}}}}, "precursor_on_the_clean_surfaces": {"W(110)": {"cell": "1.13 nm², 64 atoms before the gas, 3×3 k-points and 540 eV", "whole_molecule": "No adsorbed state in which it stays whole is given.", "fastest_reaction_by_r²SCAN+rVV10_at_400_C": {"equation": "MoOCl₄ → MoOCl₃* + Cl*", "doubts": ["Some of these results are doubtful; see the notes after them."], "sort": "scission of its Mo–Cl bond", "bader_charge_of_the_gas's_atoms_at_its_end_e": -2.04, "reaction_energy_eV": {"r²SCAN+rVV10": -7.3, "rev-vdW-DF2": -6.63, "optB88-vdW": -6.55, "spread": "0.75 eV (10%)"}, "vibrations": "calculated", "notes_on_the_results": {"doubts": ["No barrier was found on the path to its product, so its rate is an upper limit.", "Its reaction energy is that of a lower form of the product, to which no way was calculated."]}}, "log10_rate_of_the_fastest_reaction_per_site_per_second": {"r²SCAN+rVV10": [4.2, 4.1, 4.1], "rev-vdW-DF2": [4.2, 4.1, 4.1], "optB88-vdW": [4.2, 4.1, 4.1], "spread": [0.0, 0.0, 0.0]}, "other_reactions": [{"equation": "MoOCl₄ → MoCl₂* + O* + Cl* + Cl*, in which further bonds part too", "doubts": ["Some of these results are doubtful; see the notes after them."], "r²SCAN+rVV10": {"reaction_energy_eV": -8.72}, "notes_on_the_results": {"doubts": ["No path was found.", "Bonds other than its own changed too, and the energies include that.", "Its reaction energy is that of a lower form of the product, to which no way was calculated."]}}], "notes_on_the_results": {"doubts": ["No bound state of the whole molecule was found, as the poses that DFT relaxed reacted."]}}, "SiO₂": {"cell": "1.45 nm², 101 atoms before the gas, 1×1 k-points and 540 eV", "whole_molecule": {"held_by": "1 bond between its Mo and the face's O and 1 hydrogen bond between its Cl and the face's H", "shortest_distances_Å": {"its Mo to the face's O": 2.42, "its Cl to the face's H": 2.36}, "its_most_stretched_bond": "Mo–Cl, by 4%", "bader_charge_of_the_bound_molecule_e": -0.02, "binding_energy_eV": {"r²SCAN+rVV10": -0.96, "rev-vdW-DF2": -0.78, "optB88-vdW": -0.95, "HSE06-D3(BJ)": -0.97, "ωB97M-V": -0.99, "spread": "0.21 eV (22%)"}, "vibrations": "calculated", "desorption": {"log10_prefactor_per_second_at_400_C": 17.2, "log10_rate_constant_per_second": {"r²SCAN+rVV10": [9.2, 11.0, 12.1], "rev-vdW-DF2": [10.9, 12.3, 13.2], "optB88-vdW": [9.3, 11.0, 12.1], "HSE06-D3(BJ)": [9.0, 10.9, 12.0], "ωB97M-V": [8.9, 10.7, 11.9], "spread": [2.0, 1.6, 1.3]}}}, "fastest_reaction_by_r²SCAN+rVV10_at_400_C": {"equation": "O–H* + MoOCl₄ → O–MoOCl₃* + HCl", "doubts": ["Some of these results are doubtful; see the notes after them."], "sort": "exchange of its Cl with the face's O–H", "lengths_at_its_top_Å": {"O–Mo, forming": 3.18}, "barrier_eV": {"r²SCAN+rVV10": 0.66, "rev-vdW-DF2": 0.58, "optB88-vdW": 0.61, "HSE06-D3(BJ)": 0.63, "ωB97M-V": 0.68, "spread": "0.10 eV (15%)"}, "top_eV": {"r²SCAN+rVV10": -0.3, "rev-vdW-DF2": -0.2, "optB88-vdW": -0.33, "HSE06-D3(BJ)": -0.34, "ωB97M-V": -0.31, "spread": "0.14 eV (47%)"}, "reaction_energy_with_the_by_product_in_the_gas_eV": {"r²SCAN+rVV10": 0.03, "rev-vdW-DF2": 0.08, "optB88-vdW": -0.03, "HSE06-D3(BJ)": -0.04, "ωB97M-V": -0.06, "spread": "0.14 eV"}, "the_same_with_the_product_settled_to_a_lower_form_which_the_rates_do_not_use_eV": {"r²SCAN+rVV10": -0.5, "rev-vdW-DF2": -0.35, "optB88-vdW": -0.5, "HSE06-D3(BJ)": -0.54, "ωB97M-V": -0.63, "spread": "0.28 eV (56%)"}, "desorption_barrier_of_the_by_product_eV": {"r²SCAN+rVV10": 0.5, "rev-vdW-DF2": 0.4, "optB88-vdW": 0.44, "HSE06-D3(BJ)": 0.42, "ωB97M-V": 0.36, "spread": "0.14 eV (28%)"}, "vibrations": "calculated", "log10_prefactor_per_second_at_400_C": 13.0, "notes_on_the_results": {"doubts": ["Its top is that of an earlier step, on the one way that DFT traced back from its path's start, and another way might be lower."]}}, "log10_rate_of_the_fastest_reaction_per_site_per_second": {"r²SCAN+rVV10": [1.4, 1.0, 0.8], "rev-vdW-DF2": [0.5, 0.3, 0.2], "optB88-vdW": [1.8, 1.3, 1.0], "HSE06-D3(BJ)": [1.9, 1.4, 1.1], "ωB97M-V": [1.6, 1.1, 0.9], "spread": [1.4, 1.1, 0.9]}, "other_reactions": [{"equation": "O–H* + MoOCl₄ → O–MoCl₄(OH)*", "doubts": ["Some of these results are doubtful; see the notes after them."], "r²SCAN+rVV10": {"reaction_energy_eV": -0.13}, "notes_on_the_results": {"doubts": ["At 400 °C its product mostly falls back.", "Its product is only a shoulder just past the saddle, and no settled form of it was found."]}}]}}, "inhibitor_on_the_clean_surfaces": {"W(110)": {"cell": "1.13 nm², 64 atoms before the gas, 3×3 k-points and 540 eV", "whole_molecule": {"held_by": "1 bond between its O and the face's W", "shortest_distances_Å": {"its O to the face's W": 2.19}, "bader_charge_of_the_bound_molecule_e": 0.0, "binding_energy_eV": {"r²SCAN+rVV10": -1.14, "rev-vdW-DF2": -0.96, "optB88-vdW": -1.0, "spread": "0.18 eV (16%)"}, "vibrations": "calculated", "desorption": {"log10_prefactor_per_second_at_400_C": 16.1, "log10_rate_constant_per_second": {"r²SCAN+rVV10": [6.3, 8.5, 9.9], "rev-vdW-DF2": [8.0, 9.9, 11.0], "optB88-vdW": [7.7, 9.6, 10.8], "spread": [1.7, 1.4, 1.1]}}}, "fastest_reaction_by_r²SCAN+rVV10_at_400_C": {"equation": "EtOH → OEt* + H*, by O–H scission", "sort": "scission of its O–H bond", "lengths_at_its_top_Å": {"O–H, parting": 1.18}, "bader_charge_of_the_gas's_atoms_at_its_end_e": -1.14, "barrier_eV": {"r²SCAN+rVV10": 0.31, "rev-vdW-DF2": 0.32, "optB88-vdW": 0.37, "spread": "0.06 eV (19%)"}, "vibrations": "calculated", "log10_prefactor_per_second_at_400_C": 12.6}, "log10_rate_of_the_fastest_reaction_per_site_per_second": {"r²SCAN+rVV10": [5.5, 5.5, 5.4], "rev-vdW-DF2": [5.5, 5.5, 5.3], "optB88-vdW": [5.5, 5.5, 5.3], "spread": [0.0, 0.0, 0.1]}, "other_reactions": [{"equation": "EtOH → C₂H₅O* + H*, by C–H scission", "doubts": ["Some of these results are doubtful; see the notes after them."], "notes_on_the_results": {"doubts": ["Its reaction energy is that of a lower form of the product, to which no way was calculated."]}}]}, "SiO₂": {"cell": "1.45 nm², 101 atoms before the gas, 1×1 k-points and 540 eV", "whole_molecule": {"held_by": "1 hydrogen bond between its O and the face's H and 1 hydrogen bond between its H and the face's O", "shortest_distances_Å": {"its O to the face's H": 1.59, "its H to the face's O": 1.91}, "bader_charge_of_the_bound_molecule_e": 0.04, "binding_energy_eV": {"r²SCAN+rVV10": -1.0, "rev-vdW-DF2": -0.98, "optB88-vdW": -1.11, "HSE06-D3(BJ)": -1.01, "ωB97M-V": -0.96, "spread": "0.15 eV (15%)"}, "vibrations": "calculated", "desorption": {"log10_prefactor_per_second_at_400_C": 16.8, "log10_rate_constant_per_second": {"r²SCAN+rVV10": [8.3, 10.2, 11.4], "rev-vdW-DF2": [8.5, 10.4, 11.5], "optB88-vdW": [7.3, 9.4, 10.7], "HSE06-D3(BJ)": [8.2, 10.1, 11.3], "ωB97M-V": [8.7, 10.5, 11.6], "spread": [1.4, 1.1, 0.9]}}}, "fastest_reaction_by_r²SCAN+rVV10_at_400_C": {"equation": "OH* + EtOH → OEt* + H₂O", "doubts": ["Some of these results are doubtful; see the notes after them."], "sort": "condensation of its O–H with the face's O–H group", "lengths_at_its_top_Å": {"O–H, parting": 1.16, "Si–O, forming": 1.79, "H–O, forming": 1.18}, "barrier_eV": {"r²SCAN+rVV10": 1.32, "rev-vdW-DF2": 1.33, "optB88-vdW": 1.42, "HSE06-D3(BJ)": 1.5, "ωB97M-V": 1.47, "spread": "0.18 eV (14%)"}, "reaction_energy_with_the_by_product_in_the_gas_eV": {"r²SCAN+rVV10": -0.16, "rev-vdW-DF2": -0.16, "optB88-vdW": -0.21, "HSE06-D3(BJ)": -0.16, "ωB97M-V": -0.19, "spread": "0.05 eV (31%)"}, "desorption_barrier_of_the_by_product_eV": "The products lie under 0.1 eV higher apart than where the path ended, which may be a strained state.", "vibrations": "calculated", "log10_prefactor_per_second_at_400_C": 11.5, "notes_on_the_results": {"doubts": ["A stretch of its way has no located saddle, and a higher one may lie there.", "One of its bonds parts where no saddle was located, so its saddle is that of another stage."]}}, "log10_rate_of_the_fastest_reaction_per_site_per_second": {"r²SCAN+rVV10": [-2.5, -2.0, -1.6], "rev-vdW-DF2": [-2.9, -2.3, -1.9], "optB88-vdW": [-2.5, -2.0, -1.6], "HSE06-D3(BJ)": [-4.3, -3.3, -2.7], "ωB97M-V": [-4.2, -3.4, -2.8], "spread": [1.8, 1.4, 1.2]}, "other_reactions": [{"equation": "EtOH → OEt* + H*, by O–H scission, opening one of the face's Si–O bonds", "notes_on_the_results": {"doubts": ["At 400 °C its product mostly falls back.", "A path with a saddle 0.37 eV lower was passed over, for its poorer product or its other stages."]}}]}}, "inhibitor_layers": {"W(110)": {"form": "a layer of C₂H₅O from EtOH, held by O–W bonds (EtOH → C₂H₅O* + ½ H₂)", "molecules_in_the_cell": 10, "molecules_per_nm2": 6.7, "height_Å": 4.8, "bonds_to_the_face": {"O–W": {"for_each_molecule": 2.0, "mean_Å": 2.15}}, "share_of_the_face_hidden_from_above": 0.98, "widest_opening_from_above_Å": 0.6, "widest_opening_with_one_missing_Å": 1.3, "energy_of_adding_the_first_eV": {"r²SCAN+rVV10": -1.84, "rev-vdW-DF2": -1.68, "optB88-vdW": -1.75, "spread": "0.16 eV (9%)"}, "loss_by_heat": {"equation": "C₂H₅O* → C₂H₅* + O*", "doubts": ["Some of these results are doubtful; see the notes after them."], "top_eV": {"r²SCAN+rVV10": 0.79, "rev-vdW-DF2": 0.81, "optB88-vdW": 0.82, "spread": "0.03 eV (4%)"}, "reaction_energy_eV": {"r²SCAN+rVV10": -1.39, "rev-vdW-DF2": -1.13, "optB88-vdW": -1.13, "spread": "0.26 eV (19%)"}, "vibrations": "calculated and estimated", "log10_rate_of_crossing_its_top_per_molecule_per_second": {"r²SCAN+rVV10": [6.3, 7.9, 8.9], "rev-vdW-DF2": [6.1, 7.8, 8.8], "optB88-vdW": [6.0, 7.6, 8.7], "spread": [0.3, 0.3, 0.2]}, "notes_on_the_results": {"doubts": ["In C₂H₅O* → C₂H₅* + O* nothing was followed to the gas. Its products lie where the path ended, which may be far above their lowest places. So the molecule may decompose nearly as fast as it crosses that top.", "A path with a saddle 0.19 eV lower was passed over, for its poorer product or its other stages.", "The layer is crowded, in that its weakest molecule gains 1.1 eV less than a lone one in r²SCAN+rVV10. Any one molecule's loss can relieve that, so a fast loss may only thin the layer."]}}, "loss_by_H₂": {"equation": "C₂H₅O* + H₂ → EtOH + H*", "doubts": ["Some of these results are doubtful; see the notes after them."], "top_eV": {"r²SCAN+rVV10": 0.42, "rev-vdW-DF2": 0.43, "optB88-vdW": 0.49, "spread": "0.07 eV (17%)"}, "reaction_energy_with_the_by_product_in_the_gas_eV": {"r²SCAN+rVV10": 0.49, "rev-vdW-DF2": 0.5, "optB88-vdW": 0.67, "spread": "0.18 eV (37%)"}, "the_same_with_the_product_settled_to_a_lower_form_which_the_rates_do_not_use_eV": {"r²SCAN+rVV10": 0.35, "rev-vdW-DF2": 0.37, "optB88-vdW": 0.55, "spread": "0.20 eV (57%)"}, "vibrations": "calculated", "log10_rate_per_molecule_per_second": {"r²SCAN+rVV10": [-3.5, 0.2, 1.6], "rev-vdW-DF2": [-2.1, 0.7, 1.6], "optB88-vdW": [-2.6, 0.3, 1.2], "spread": [1.4, 0.5, 0.4]}, "notes_on_the_results": {"doubts": ["Its path passes through a minimum at -1.42 eV in r²SCAN+rVV10, and its rate includes the wait there, with another state's vibrations standing in for that minimum's.", "Its saddle is very loose, or another motion's.", "This is of H₂'s binding. No bound state of the whole molecule was found.", "The layer is crowded, in that its weakest molecule gains 1.1 eV less than a lone one in r²SCAN+rVV10. Any one molecule's loss can relieve that, so a fast loss may only thin the layer."]}}}, "SiO₂": {"form": "a layer of C₂H₅O from EtOH, held by O–Si bonds, in place of some of the face's OH (EtOH + OH* → C₂H₅O* + H₂O)", "molecules_in_the_cell": 5, "molecules_per_nm2": 3.4, "height_Å": 2.1, "bonds_to_the_face": {"O–Si": {"for_each_molecule": 1.0, "mean_Å": 1.61}}, "hydrogen_bonds": {"the face's O–H to its O": {"for_each_molecule": 0.2, "mean_Å": 2.04}}, "share_of_the_face_hidden_from_above": 0.62, "widest_opening_from_above_Å": 4.2, "widest_opening_with_one_missing_Å": 4.8, "face's_protons_left_in_the_cell": {"O–H": 1}, "energy_of_adding_the_first_eV": {"r²SCAN+rVV10": -0.2, "rev-vdW-DF2": -0.21, "optB88-vdW": -0.29, "HSE06-D3(BJ)": -0.23, "ωB97M-V": -0.24, "spread": "0.09 eV (45%)"}, "loss_by_heat": {"equation": "C₂H₅O* + H* → EtOH", "doubts": ["Some of these results are doubtful; see the notes after them."], "top_eV": {"rev-vdW-DF2": 1.51, "optB88-vdW": 1.58, "HSE06-D3(BJ)": 1.62, "ωB97M-V": 1.69}, "reaction_energy_with_the_by_product_in_the_gas_eV": {"r²SCAN+rVV10": 2.22, "rev-vdW-DF2": 2.04, "optB88-vdW": 2.22, "HSE06-D3(BJ)": 2.13, "ωB97M-V": 2.23, "spread": "0.19 eV (9%)"}, "vibrations": "calculated", "log10_rate_per_molecule_per_second": {"r²SCAN+rVV10": [-3.4, 0.7, 3.0], "rev-vdW-DF2": [-1.8, 1.7, 3.7], "optB88-vdW": [-3.4, 0.9, 3.3], "HSE06-D3(BJ)": [-2.7, 0.9, 3.1], "ωB97M-V": [-3.6, 0.3, 2.6], "spread": [1.8, 1.4, 1.1]}, "notes_on_the_results": {"doubts": ["Another proposed path, which might be lower, came to nothing in DFT.", "The step C₂H₅O* + H* → EtOH uses up a cell's 1 remaining acidic H, so by itself it can take at most 1 of its 5 molecules, and only thins the layer."]}}, "loss_by_H₂": {"equation": "C₂H₅O* + H₂ → EtOH + H*", "doubts": ["Some of these results are doubtful; see the notes after them."], "top_eV": {"r²SCAN+rVV10": 2.14, "rev-vdW-DF2": 2.09, "optB88-vdW": 2.14, "HSE06-D3(BJ)": 2.12, "ωB97M-V": 2.24, "spread": "0.15 eV (7%)"}, "reaction_energy_with_the_by_product_in_the_gas_eV": {"r²SCAN+rVV10": 1.33, "rev-vdW-DF2": 1.22, "optB88-vdW": 1.37, "HSE06-D3(BJ)": 1.21, "ωB97M-V": 1.31, "spread": "0.16 eV (12%)"}, "vibrations": "calculated", "log10_rate_per_molecule_per_second": {"r²SCAN+rVV10": [-17.4, -12.7, -9.7], "rev-vdW-DF2": [-16.9, -12.3, -9.4], "optB88-vdW": [-17.4, -12.7, -9.7], "HSE06-D3(BJ)": [-17.2, -12.5, -9.5], "ωB97M-V": [-18.4, -13.4, -10.3], "spread": [1.5, 1.1, 0.9]}, "notes_on_the_results": {"doubts": ["One of its bonds parts where no saddle was located, so its saddle is that of another stage."]}}, "notes_on_the_results": {"doubts": ["By r²SCAN+rVV10 this form wouldn't be taken up in 100 s at 100 Pa and then stay for a second, between 100 and 300 °C, so the layer may not form."]}}}, "precursor_on_a_full_layer": {"W(110)": {"note": "These take the layer as given, though r²SCAN+rVV10 doesn't show it to stay at 250 or 400 or 550 °C.", "cell": "1.48 nm², with 164 atoms in the slab and its layer, 2×2 k-points and a cutoff of 540 eV", "doubts": ["Some of these results are doubtful; see the notes after them."], "not_searched": ["The clean face's reaction MoOCl₄ → MoCl₂* + O* + Cl* + Cl*, in which further bonds part too wasn't searched here."], "whole_molecule": {"held_by": "the charge that it has traded with the surface, with no bond or hydrogen bond, going by distances", "shortest_distances_Å": {"its Cl to an inhibitor's H": 2.61}, "height_of_its_Mo_above_the_undisturbed_layer's_highest_heavy_atom_Å": 1.8, "bader_charge_of_the_bound_molecule_e": -0.91, "binding_energy_eV": {"r²SCAN+rVV10": -2.4, "rev-vdW-DF2": -1.91, "optB88-vdW": -2.17, "spread": "0.49 eV (20%)"}, "vibrations": "estimated", "desorption": {"log10_prefactor_per_second_at_400_C": 16.6, "log10_rate_constant_per_second": {"r²SCAN+rVV10": [-5.2, -0.3, 2.8], "rev-vdW-DF2": [-0.4, 3.4, 5.8], "optB88-vdW": [-3.0, 1.4, 4.2], "spread": [4.8, 3.7, 3.0]}}}, "fastest_reaction_by_r²SCAN+rVV10_at_400_C": {"equation": "[C₂H₅O]* + MoOCl₄ → Cl* + [C₂H₅O]MoOCl₃, where the inhibitor's group is in square brackets, and the product has changes beyond this equation (with all the products on the surface, 1 more Cl parted from the Mo)", "doubts": ["Some of these results are doubtful; see the notes after them."], "sort": "an attack at the O that anchors the inhibitor, with a ligand going to the face's W", "reaction_energy_with_the_by_product_in_the_gas_eV": {"r²SCAN+rVV10": -0.93, "rev-vdW-DF2": -0.92, "optB88-vdW": -0.82, "spread": "0.11 eV (12%)"}, "vibrations": "estimated", "notes_on_the_results": {"doubts": ["No barrier was found on the path to its product, so its rate is an upper limit.", "That nothing hinders its way from the gas is the learned potential's finding alone.", "The surface without what leaves was built afresh from the undisturbed layer, which gave a lower form than the search's own. No path to that form was searched.", "Other bonds changed too, or an inhibitor was pushed up, and the energies include that."]}}, "log10_rate_of_the_fastest_reaction_per_site_per_second": {"r²SCAN+rVV10": [4.1, 4.1, 4.1], "rev-vdW-DF2": [4.2, 4.1, 4.1], "optB88-vdW": [4.2, 4.1, 4.1], "spread": [0.1, 0.0, 0.0]}, "notes_on_the_results": {"doubts": ["The bound precursor is partly or wholly an ion, with no bond to the face or the layer. Such ions repel, so this binding holds only for about one to a cell, and doesn't show that they would fill the sites. No hybrid checked that transfer of charge, which semilocal functionals tend to overstate."]}}, "SiO₂": {"note": "These take the layer as given, though r²SCAN+rVV10 doesn't show it to stay at 250 or 400 or 550 °C.", "cell": "1.45 nm², with 131 atoms in the slab and its layer, 1×1 k-points and a cutoff of 540 eV", "not_searched": ["The clean face's reaction O–H* + MoOCl₄ → O–MoCl₄(OH)* wasn't searched here."], "whole_molecule": {"held_by": "no bond or hydrogen bond, going by distances", "shortest_distances_Å": {"its Cl to the face's O": 3.08}, "height_of_its_Mo_above_the_undisturbed_layer's_highest_heavy_atom_Å": 0.2, "bader_charge_of_the_bound_molecule_e": -0.01, "binding_energy_eV": {"r²SCAN+rVV10": -0.65, "rev-vdW-DF2": -0.58, "optB88-vdW": -0.86, "HSE06-D3(BJ)": -0.79, "spread": "0.28 eV (43%)"}, "vibrations": "estimated", "desorption": {"log10_prefactor_per_second_at_400_C": 16.6, "log10_rate_constant_per_second": {"r²SCAN+rVV10": [11.7, 12.8, "at once"], "rev-vdW-DF2": [12.3, "at once", "at once"], "optB88-vdW": [9.7, 11.2, 12.2], "HSE06-D3(BJ)": [10.3, 11.8, 12.6], "spread": [2.6, null, null]}}}, "fastest_reaction_by_r²SCAN+rVV10_at_400_C": {"equation": "[C₂H₅O]* + MoOCl₄ → Cl* + [C₂H₅O]MoOCl₃, where the inhibitor's group is in square brackets", "doubts": ["Some of these results are doubtful; see the notes after them."], "sort": "an attack at the O that anchors the inhibitor, with a ligand going to the face's Si", "lengths_at_its_top_Å": {"Mo–Cl, parting": 2.67, "O–Si, parting": 2.32, "Mo–O, forming": 1.95, "Cl–Si, forming": 2.2}, "barrier_eV": {"r²SCAN+rVV10": 1.14, "rev-vdW-DF2": 1.13, "optB88-vdW": 1.15, "HSE06-D3(BJ)": 1.28, "spread": "0.15 eV (13%)"}, "top_eV": {"r²SCAN+rVV10": 0.5, "rev-vdW-DF2": 0.55, "optB88-vdW": 0.3, "HSE06-D3(BJ)": 0.49, "spread": "0.25 eV (50%)"}, "reaction_energy_with_the_by_product_in_the_gas_eV": {"r²SCAN+rVV10": 0.06, "rev-vdW-DF2": 0.03, "optB88-vdW": 0.11, "HSE06-D3(BJ)": 0.04, "spread": "0.08 eV"}, "desorption_barrier_of_the_by_product_eV": {"r²SCAN+rVV10": 0.5, "rev-vdW-DF2": 0.4, "optB88-vdW": 0.72, "HSE06-D3(BJ)": 0.58, "spread": "0.32 eV (64%)"}, "vibrations": "estimated", "log10_prefactor_per_second_at_400_C": 12.4, "notes_on_the_results": {"doubts": ["Its saddle is so flat that the precursor's and the reacting atoms' vibrations show no unstable mode, so it may be only a shoulder."]}}, "log10_rate_of_the_fastest_reaction_per_site_per_second": {"r²SCAN+rVV10": [-6.2, -4.9, -4.0], "rev-vdW-DF2": [-6.7, -5.3, -4.4], "optB88-vdW": [-4.3, -3.4, -2.8], "HSE06-D3(BJ)": [-6.1, -4.8, -4.0], "spread": [2.4, 1.9, 1.6]}, "other_reactions": [{"equation": "O–H* + MoOCl₄ → O–MoOCl₃* + HCl", "r²SCAN+rVV10": {"reaction_energy_with_the_by_product_in_the_gas_eV": 0.29}}]}}, "precursor_on_a_layer_with_one_molecule_missing": {"W(110)": {"note": "These take the layer as given, though r²SCAN+rVV10 doesn't show it to stay at 250 or 400 or 550 °C.", "cell": "1.48 nm², with 156 atoms in the slab and its layer, 2×2 k-points and a cutoff of 540 eV", "doubts": ["Some of these results are doubtful; see the notes after them."], "whole_molecule": {"held_by": "bonding of its Mo to the face's W, bonding of its O to the face's W and bonding of its Cl to the face's W", "shortest_distances_Å": {"its Mo to the face's W": 2.52}, "height_of_its_Mo_above_the_undisturbed_layer's_highest_heavy_atom_Å": -2.5, "bader_charge_of_the_bound_molecule_e": -2.78, "binding_energy_eV": {"r²SCAN+rVV10": -4.75, "rev-vdW-DF2": -3.63, "optB88-vdW": -3.53, "spread": "1.22 eV (26%)"}, "vibrations": "estimated", "desorption": {"log10_prefactor_per_second_at_400_C": 18.0, "log10_rate_constant_per_second": {"r²SCAN+rVV10": [-26.6, -16.6, -10.3], "rev-vdW-DF2": [-15.8, -8.2, -3.5], "optB88-vdW": [-14.8, -7.5, -2.9], "spread": [11.8, 9.1, 7.4]}}}, "reactions": "No further reaction was searched, since in the learned potential the precursor reacts freely with the face itself. The products of scission of its Mo–Cl bond didn't keep their bonds as DFT relaxed them.", "notes_on_the_results": {"doubts": ["The search met a form of the layer that lies 0.21 eV below the one that it was given, and its energies count from that.", "The search moved inhibitors by up to 2.3 Å across the face, and the energies include that. No barrier to those moves was calculated, so the layer may block more than this shows."]}}, "SiO₂": {"note": "These take the layer as given, though r²SCAN+rVV10 doesn't show it to stay at 250 or 400 or 550 °C.", "cell": "1.45 nm², with 125 atoms in the slab and its layer, 1×1 k-points and a cutoff of 540 eV", "not_searched": ["The clean face's reaction O–H* + MoOCl₄ → O–MoCl₄(OH)* wasn't searched here."], "whole_molecule": {"held_by": "bonding of its Mo to the face's O", "shortest_distances_Å": {"its Mo to the face's O": 2.44}, "height_of_its_Mo_above_the_undisturbed_layer's_highest_heavy_atom_Å": 1.7, "bader_charge_of_the_bound_molecule_e": -0.05, "binding_energy_eV": {"r²SCAN+rVV10": -1.0, "rev-vdW-DF2": -0.86, "optB88-vdW": -1.08, "HSE06-D3(BJ)": -1.05, "ωB97M-V": -1.05, "spread": "0.22 eV (22%)"}, "vibrations": "estimated", "desorption": {"log10_prefactor_per_second_at_400_C": 18.2, "log10_rate_constant_per_second": {"r²SCAN+rVV10": [8.4, 10.6, 12.0], "rev-vdW-DF2": [9.8, 11.7, 12.9], "optB88-vdW": [7.7, 10.0, 11.5], "HSE06-D3(BJ)": [8.0, 10.3, 11.7], "ωB97M-V": [7.9, 10.2, 11.7], "spread": [2.1, 1.7, 1.4]}}}, "log10_rate_of_the_fastest_reaction_per_site_per_second": {"r²SCAN+rVV10": [0.9, 0.5, 0.2], "rev-vdW-DF2": [-0.1, -0.3, -0.4], "optB88-vdW": [1.5, 0.9, 0.5], "HSE06-D3(BJ)": [1.0, 0.5, 0.2], "ωB97M-V": [-0.4, -0.6, -0.6], "spread": [1.9, 1.5, 1.1]}, "other_reactions": [{"equation": "[C₂H₅O]* + MoOCl₄ → Cl* + [C₂H₅O]MoOCl₃, where the inhibitor's group is in square brackets", "doubts": ["Some of these results are doubtful; see the notes after them."], "r²SCAN+rVV10": {"reaction_energy_with_the_by_product_in_the_gas_eV": -0.04}, "notes_on_the_results": {"doubts": ["The surface without what leaves was built afresh from the undisturbed layer, which gave a lower form than the search's own. No path to that form was searched."]}}]}}, "comparison": {"about": "These are calculated steps on ideal slabs, and no forecast of whether or where a film grows, even where the methods agree. A rule that we built on such steps called 22 of 50 published cases of selective deposition rightly (44%), where always saying “no selectivity” gets 25. What follows comes from the same states as the rates above. The precursor's uptake is how often an empty site gains it for at least a second. Where the bound molecule stays that long, every collision is assumed to count, less any that a calculated saddle before that state turns back. Otherwise it's the collisions times the chance of its likeliest reaction that leaves its central atom there. It has a range where a product can fall back or carry that atom off, or where the whole molecule, if it ignored its neighbours, would fill most sites but leaves within a second, as the further step that uses that state up takes a second or no time. Where r²SCAN+rVV10 has a by-product leave within that second, its calculated exit is the further step, and gives no range. By our own criterion the inhibitor stays where a lone molecule takes the layer's form within 100 s at 100 Pa, and then can't return to the gas within a second. A form that loses an H to a metal, or an acidic one to a bare metallic nitride's N or a metal's adsorbed O (whose hop to the metal is assumed), stays instead unless it's over 0.2 eV uphill in free energy, with that H adsorbed or gone as H₂ at 0.1 Pa, and always where we lack the H's energy. The layer is then taken to be complete, unless heat removes one of its molecules, or takes one over the top of a scission on a metal (other than a β hydrogen's), within a second, which may only thin it, and the precursor then has no rate. Nor has it where a form that wouldn't last crosses such a top, or loses one of two fragments other than H, sooner than it returns to the gas. Otherwise, where no form stays the surface is taken to be clean, though a few molecules may still break there, and where only another form does, whose layer wasn't calculated, the precursor has no rate. A layer is full by our own cut-off on what a further molecule gains, and a missing molecule's site is as it was before the inhibitor came. Further bonds, cross-links and reactions of a molecule's leftover ligands are left out, and only a few sorts of loss were searched. A form that has given off a by-product is assumed not to return, though on a hydroxylated oxide it might, by taking a neighbouring OH's proton.", "the_inhibitor's_fate": {"W(110)": {"r²SCAN+rVV10": ["thins or decomposes", "thins or decomposes", "thins or decomposes"], "rev-vdW-DF2": ["thins or decomposes", "thins or decomposes", "thins or decomposes"], "optB88-vdW": ["thins or decomposes", "thins or decomposes", "thins or decomposes"]}, "SiO₂": {"r²SCAN+rVV10": ["reacts too slowly to stay", "is thinned by heat", "is thinned by heat"], "rev-vdW-DF2": ["reacts too slowly to stay", "reacts too slowly to stay", "is thinned by heat"], "optB88-vdW": ["reacts too slowly to stay", "is thinned by heat", "is thinned by heat"], "HSE06-D3(BJ)": ["reacts too slowly to stay", "reacts too slowly to stay", "reacts too slowly to stay"], "ωB97M-V": ["reacts too slowly to stay", "reacts too slowly to stay", "reacts too slowly to stay"]}}, "log10_of_the_precursor's_uptake_on_W(110)_over_that_on_SiO₂": {"without the inhibitor": {"r²SCAN+rVV10": [2.7, 3.1, 3.3], "rev-vdW-DF2": [3.6, 3.8, 3.8], "optB88-vdW": [2.4, 2.8, 3.0], "spread": [1.2, 1.0, 0.8]}}, "at_400_C": {"the inhibitor": "By r²SCAN+rVV10, on W(110) the inhibitor thins or decomposes, and on SiO₂ it is thinned by heat. On W(110) heat breaks up a better-held molecule of the layer in very roughly 10^-8 s (C₂H₅O* → C₂H₅* + O*, -1.4 eV), though its fragments may rejoin. What that leaves can differ from the calculated gap. On W(110) H₂ removes a better-held molecule of the layer in very roughly 10^0 s (C₂H₅O* + H₂ → EtOH + H*, +0.5 eV), which may only thin it, as it's crowded. What that leaves can differ from the calculated gap. On SiO₂ heat removes a better-held molecule of the layer in very roughly 10^-1 s (C₂H₅O* + H* → EtOH, +2.2 eV), but that uses up the acidic H, and so only thins it. What that leaves can differ from the calculated gap. By rev-vdW-DF2, HSE06-D3(BJ) and ωB97M-V, on SiO₂ it reacts too slowly to stay.", "without the inhibitor": "By r²SCAN+rVV10, on W(110) the precursor is taken up by reacting (MoOCl₄ → MoOCl₃* + Cl*), at about 10^4 s⁻¹. On W(110) DFT didn't search for a barrier on the way to that path's start, so the rate may be too high. On SiO₂ the precursor is taken up by reacting (O–H* + MoOCl₄ → O–MoOCl₃* + HCl), at about 10^1 s⁻¹. On SiO₂ that reaction may have an easier way than the one that is given, so the rate may be too low. Its calculated uptake is at least tenfold faster on W(110) by all 3 methods. It's over 1 s⁻¹ on both by all 3 methods."}}, "run_times": {"about": "Measured hours of all the calculations that this pair draws on, most of which other records share. A card is a GPU.", "programs": ["dft", "dft", "PET-MAD-S 1.6.0", "simple-dftd3 1.7"], "r²SCAN+rVV10": {"core_hours": 1649.86, "card_hours": 0.29}, "rev-vdW-DF2": {"core_hours": 167.95}, "optB88-vdW": {"core_hours": 178.14}, "HSE06-D3(BJ)": {"core_hours": 15.63, "card_hours": 0.15}, "ωB97M-V": {"core_hours": 25.86, "card_hours": 0.29}, "searches, and other runs": {"core_hours": 826.65, "card_hours": 0.26}}}